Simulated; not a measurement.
{"series": "Reductive elimination of H–X from SiH2X2, in the gas", "what_changes": "the ligand X", "about": "These values are gathered from the members' own records, and the series may have further members that aren't given here. A pair of members is compared in the methods that have both. The methods disagree on it if two put it in opposite orders, each by more than any stated margin, and it's otherwise too close to tell if one is within that margin. Signs are counted likewise. A percentage is null where the mean size is within the margin. Agreement between methods doesn't show that they're right.", "quantities": [{"quantity": "the reaction's enthalpy at 298 K, in kJ/mol", "methods_and_checks": ["Single points, in Gaussian bases, on PBE0-D3(BJ) structures, with shared vibrational and spin–orbit terms. CCSD(T) is in a triple-zeta basis, with MP2's correction to quadruple zeta. A member may never have been made. The check that follows covers only the members that are marked as within it. On 16 measured enthalpies of reductive elimination (of H2, CH4, SiH4 or a halogen, mostly from groups 13 and 14), ωB97M-V is off by a mean of 11 kJ/mol (3.7%), and passes the marks that were set beforehand."], "members": [{"member": "SiH2Me2 (X = Me)", "note": "It's within the check.", "ωB97M-V": 218.8, "PBE0-D3(BJ)": 232.1, "r²SCAN-D4": 237.7, "ωB97M(2)": 222.7, "CCSD(T)": 219.8}, {"member": "SiH2(SiH3)2 (X = SiH3, silyl)", "note": "It's within the check. The DFT code warned of SiH(SiH3) in r²SCAN-D4 (unstable start), so that method's value is less sure.", "ωB97M-V": 218.8, "PBE0-D3(BJ)": 247.0, "r²SCAN-D4": 246.2, "ωB97M(2)": 223.4, "CCSD(T)": 224.1}, {"member": "SiH2Cl2 (X = Cl)", "note": "It's within the check.", "ωB97M-V": 273.1, "PBE0-D3(BJ)": 285.8, "r²SCAN-D4": 296.5, "ωB97M(2)": 277.6, "CCSD(T)": 276.2}, {"member": "SiH2Br2 (X = Br)", "note": "It's within the check.", "ωB97M-V": 262.8, "PBE0-D3(BJ)": 277.0, "r²SCAN-D4": 284.7, "ωB97M(2)": 269.1, "CCSD(T)": 266.8}, {"member": "SiH2I2 (X = I)", "note": "It's within the check.", "ωB97M-V": 246.5, "PBE0-D3(BJ)": 262.7, "r²SCAN-D4": 266.3, "ωB97M(2)": 253.2, "CCSD(T)": 249.5}, {"member": "SiH2(NHtBu)2 (X = NHtBu, tert-butylamido)", "ωB97M-V": 207.4, "PBE0-D3(BJ)": 211.9, "r²SCAN-D4": 218.7, "ωB97M(2)": 207.6, "CCSD(T)": 208.3}, {"member": "SiH2(NMe2)2 (X = NMe2, dimethylamido)", "ωB97M-V": 205.3, "PBE0-D3(BJ)": 211.9, "r²SCAN-D4": 217.7, "ωB97M(2)": 206.2, "CCSD(T)": 206.2}, {"member": "SiH2(NEt2)2 (X = NEt2, diethylamido)", "ωB97M-V": 202.8, "PBE0-D3(BJ)": 208.2, "r²SCAN-D4": 212.5, "ωB97M(2)": 202.5, "CCSD(T)": 203.2}], "agreement": {"margin": 4.0, "all methods": {"on_each_member's_sign": {"agree": 8, "disagree": 0}, "on_each_pair's_order": {"agree": 24, "disagree": 0, "too_close_to_tell": 4}}, "PBE0-D3(BJ) against ωB97M-V": {"on_each_member's_sign": {"agree": 8, "disagree": 0}, "on_each_pair's_order": {"agree": 24, "disagree": 0, "too_close_to_tell": 4}, "mean_difference": 12.6, "mean_absolute_difference_as_percent_of_the_mean_size": 5.5, "mean_absolute_difference_in_changes_between_members_as_percent_of_their_mean_size": 27.1}, "r²SCAN-D4 against ωB97M-V": {"on_each_member's_sign": {"agree": 8, "disagree": 0}, "on_each_pair's_order": {"agree": 25, "disagree": 0, "too_close_to_tell": 3}, "mean_difference": 18.1, "mean_absolute_difference_as_percent_of_the_mean_size": 7.9, "mean_absolute_difference_in_changes_between_members_as_percent_of_their_mean_size": 23.8}, "ωB97M(2) against ωB97M-V": {"on_each_member's_sign": {"agree": 8, "disagree": 0}, "on_each_pair's_order": {"agree": 25, "disagree": 0, "too_close_to_tell": 3}, "mean_difference": 3.35, "mean_absolute_difference_as_percent_of_the_mean_size": 1.5, "mean_absolute_difference_in_changes_between_members_as_percent_of_their_mean_size": 10.2}, "CCSD(T) against ωB97M-V": {"on_each_member's_sign": {"agree": 8, "disagree": 0}, "on_each_pair's_order": {"agree": 25, "disagree": 0, "too_close_to_tell": 3}, "mean_difference": 2.32, "mean_absolute_difference_as_percent_of_the_mean_size": 1.0, "mean_absolute_difference_in_changes_between_members_as_percent_of_their_mean_size": 6.5}}}, {"quantity": "the saddle point's enthalpy over the separate reactants at 298 K, in kJ/mol", "methods_and_checks": ["Single points, in Gaussian bases, on PBE0-D3(BJ) structures, with shared vibrational and spin–orbit terms. CCSD(T) is in a triple-zeta basis, with MP2's correction to quadruple zeta. A member may never have been made. The check that follows covers only the members that are marked as within it. A check on 9 measured activation energies (of β-hydride elimination from alkyls of B, Al and Ga, and of the decay of SiH4, Si2H6 and GeH4) missed its marks, as only 5 gave a saddle in PBE0. With ωB97M-V added for such saddles, 9 of the same cases give one, and ωB97M-V is off by a mean of 10 kJ/mol (6.3%), and most on Si2H6, whose saddle lies under its products. Its changes between like molecules are 83% off, and too few are clear for a verdict."], "members": [{"member": "SiH2Me2 (X = Me)", "note": "It's within the check.", "ωB97M-V": 310.6, "PBE0-D3(BJ)": 297.1, "r²SCAN-D4": 292.1, "ωB97M(2)": 316.1, "CCSD(T)": 308.4}, {"member": "SiH2Cl2 (X = Cl)", "ωB97M-V": 295.3, "PBE0-D3(BJ)": 280.7, "r²SCAN-D4": 278.3, "ωB97M(2)": 303.0, "CCSD(T)": 299.2}, {"member": "SiH2Br2 (X = Br)", "note": "PBE0-D3(BJ) gave no saddle here that could be followed down to both sides, so for this barrier the structures and vibrations of the saddle and the reactants are ωB97M-V's.", "ωB97M-V": 270.9, "PBE0-D3(BJ)": 253.5, "r²SCAN-D4": 249.5, "ωB97M(2)": 277.3, "CCSD(T)": 270.8}, {"member": "SiH2I2 (X = I)", "note": "PBE0-D3(BJ) gave no saddle here that could be followed down to both sides, so for this barrier the structures and vibrations of the saddle and the reactants are ωB97M-V's. In enthalpy the saddle lies below the separate products, so parting those takes more than this barrier.", "ωB97M-V": 241.0, "PBE0-D3(BJ)": 224.8, "r²SCAN-D4": 220.5, "ωB97M(2)": 245.8, "CCSD(T)": 237.0}, {"member": "SiH2(NHtBu)2 (X = NHtBu, tert-butylamido)", "ωB97M-V": 293.5, "PBE0-D3(BJ)": 277.5, "r²SCAN-D4": 273.0, "ωB97M(2)": 294.4, "CCSD(T)": 292.4}, {"member": "SiH2(NMe2)2 (X = NMe2, dimethylamido)", "ωB97M-V": 283.4, "PBE0-D3(BJ)": 268.8, "r²SCAN-D4": 263.4, "ωB97M(2)": 285.0, "CCSD(T)": 282.6}, {"member": "SiH2(NEt2)2 (X = NEt2, diethylamido)", "ωB97M-V": 281.4, "PBE0-D3(BJ)": 266.8, "r²SCAN-D4": 260.8, "ωB97M(2)": 282.2, "CCSD(T)": 279.6}], "agreement": {"margin": 4.0, "all methods": {"on_each_member's_sign": {"agree": 7, "disagree": 0}, "on_each_pair's_order": {"agree": 19, "disagree": 0, "too_close_to_tell": 2}}, "PBE0-D3(BJ) against ωB97M-V": {"on_each_member's_sign": {"agree": 7, "disagree": 0}, "on_each_pair's_order": {"agree": 19, "disagree": 0, "too_close_to_tell": 2}, "mean_difference": -15.3, "mean_absolute_difference_as_percent_of_the_mean_size": 5.4, "mean_absolute_difference_in_changes_between_members_as_percent_of_their_mean_size": 6.0}, "r²SCAN-D4 against ωB97M-V": {"on_each_member's_sign": {"agree": 7, "disagree": 0}, "on_each_pair's_order": {"agree": 19, "disagree": 0, "too_close_to_tell": 2}, "mean_difference": -19.8, "mean_absolute_difference_as_percent_of_the_mean_size": 7.0, "mean_absolute_difference_in_changes_between_members_as_percent_of_their_mean_size": 6.6}, "ωB97M(2) against ωB97M-V": {"on_each_member's_sign": {"agree": 7, "disagree": 0}, "on_each_pair's_order": {"agree": 19, "disagree": 0, "too_close_to_tell": 2}, "mean_difference": 3.96, "mean_absolute_difference_as_percent_of_the_mean_size": 1.4, "mean_absolute_difference_in_changes_between_members_as_percent_of_their_mean_size": 13.2}, "CCSD(T) against ωB97M-V": {"on_each_member's_sign": {"agree": 7, "disagree": 0}, "on_each_pair's_order": {"agree": 19, "disagree": 0, "too_close_to_tell": 2}, "mean_difference": -0.871, "mean_absolute_difference_as_percent_of_the_mean_size": 0.7, "mean_absolute_difference_in_changes_between_members_as_percent_of_their_mean_size": 10.7}}}]}